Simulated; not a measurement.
{"property": "XPS core-level shifts at a defect", "host": "wurtzite AlN", "formula": "AlN", "space_group": "P6_3mc", "defect": "C on a site of N next to C on a site of N", "symbol": "C_N–C_N(0)", "charge": 0, "series": ["Core-level shifts of C in wurtzite AlN", "Core-level shifts of the host's atoms around a guest on a site of N next to C on a site of N in wurtzite AlN"], "method": "Every value is calculated by DFT, and not measured, in the plane-wave PAW program VASP 6.6.1. The cell has 160 sites, on a lattice from r²SCAN in our DFT code, with one mean-value k-point, a cutoff of 410 eV and the PAW files Al_GW, C and N. The start is the lowest state of this charge in an earlier search of many sites, shapes and spins, in r²SCAN and HSE06. Its relaxation is in the meta-GGA r²SCAN, as a closed shell. That state's bonds, charges and core levels are used to choose at most three atoms, within 5.5 Å of the defect. On that structure, r²SCAN, the screened hybrid HSE06 and the GGA PBEsol give each one's binding energy as the difference of two total energies (ΔSCF), without and with a whole core hole. Its electron leaves the cell, the valence electrons relax, and the atoms and the other core electrons are held. The hole has no spin, and there is no spin–orbit coupling. Such an energy holds a constant of the PAW file, so only its shift is given, from a reference in the same supercell. Our own code aligns each cell with the perfect one by its far atoms' core levels, and takes out the potential of a charged defect's images, as Kumagai and Oba's point charges (Phys. Rev. B 89, 195205) in the crystal's calculated static permittivity. Bader charges are from critic2, with the smooth valence density summed in the whole density's basins, so they can differ from all-electron ones. The warm-ups start from neutral atoms' density, which in a charged cell draws a harmless warning from VASP's mixer (BRMIX).", "definitions": "A positive shift is to a higher binding energy. It's that between two peaks of one sample, with one Fermi level, in the limit of few defects. A defect that moves the Fermi level also moves all the peaks together, which isn't counted. A charged defect's own potential is counted, with no screening by free carriers or by a nearby defect of the other sign. The initial-state part is from the Kohn–Sham core level in the ground state, and the screening part is the rest, which is negative where the electrons screen the hole better than at the reference. The final state is the one that an SCF with a closed shell reached, and there are no satellites, widths or intensities. Few atoms lie beside a dilute defect, so a shift doesn't show that its peak could be seen. A small v is a vacancy.", "lab_check": "This method missed its lab check, whose mark was a mean miss of 25%. On 36 shifts of a host's atom with one or two known bonds changed, r²SCAN's mean miss was 0.63 eV, or 56% of the measured shifts' mean size (59% in HSE06 and 52% in PBEsol). Of the 34 that were measured at 0.3 eV or more, it gave 33 the right sign and 1 almost no shift, but it gave the smaller shift of Si–H in silicon the wrong sign. All are lines of O, C, Si, Ge or As, so no metal's line was checked, and none was measured at a lone defect in a bulk crystal. They are of the same bond at a surface, at an interface or in a film, where its strain, screening and charge differ. Our shift was too large in 13 of the 14 where our defect was charged (mostly O–H), and too small in 15 of the 22 where it was neutral. On 6 shifts between two forms of a guest, mostly in heavily doped or implanted samples, r²SCAN's mean miss was 2.55 eV (89%), with every sign right. Most of that miss is from two shifts in SiO₂ between forms of opposite charge, which it made about 2.5 times too large.", "known_error": "In our tests in r²SCAN, a cell about twice as large moved 35 shifts at 16 charged defects by a mean 0.02 eV (1.5% of their mean size) and at most 0.08, and 12 shifts at 6 neutral ones by a mean 0.04 eV (6%) and at most 0.15, at a deep defect in silicon. A cutoff of 600 eV with harder PAW files for the light elements moved 20 shifts by a mean 0.01 eV (0.7%). Like atoms' core levels in the perfect cells differ by up to 0.04 eV, and mostly by under 0.01, so a shift of under 0.1 eV means little. Searching 61 defects again, with three times the random moves, found a lower state at 7 of their 183 stable charges (4%).", "notes": ["In our tests on a few gas molecules, the frozen core of this PAW file for Al put two Al 2p shifts a mean 0.15 eV (12%) off all-electron ΔSCF's in PySCF."], "lines": [{"line": "C 1s", "atom": "C1", "which": "the defect's own C", "neighbours_in_r²SCAN": "4 Al at 1.94 to 2.13 Å", "Bader_charge_in_r²SCAN_e": -2.33, "against": "the line of C_N(-1) in the same crystal", "note": "With the hole the far atoms feel only part of the charge that they do of a hole in the perfect crystal (63% in r²SCAN and 58% in PBEsol). So some charge may have fallen towards that hole, or another final state may lie close by, and this shift is less sure.", "shift_eV": {"r²SCAN": 2.34, "HSE06": 2.51, "PBEsol": 2.18}, "agreement_between_methods": "The three methods agree on the sign. They span 0.33 eV, or 14% of their mean size.", "parts_in_r²SCAN_eV": {"initial_state": 2.99, "screening": -0.65}, "alignment_and_images_included_in_r²SCAN_eV": 0.41, "reference_sites_in_r²SCAN": [{"neighbours": "4 Al at 1.89 to 1.91 Å", "Bader_charge_e": -2.94}]}, {"line": "C 1s", "atom": "C2", "which": "the defect's own C", "neighbours_in_r²SCAN": "4 Al at 1.93 to 2.00 Å", "Bader_charge_in_r²SCAN_e": -2.33, "against": "the line of C_N(-1) in the same crystal", "note": "With the hole the far atoms feel only part of the charge that they do of a hole in the perfect crystal (64% in r²SCAN and 60% in PBEsol). So some charge may have fallen towards that hole, or another final state may lie close by, and this shift is less sure.", "shift_eV": {"r²SCAN": 2.22, "HSE06": 2.39, "PBEsol": 2.07}, "agreement_between_methods": "The three methods agree on the sign. They span 0.32 eV, or 14% of their mean size.", "parts_in_r²SCAN_eV": {"initial_state": 2.91, "screening": -0.69}, "alignment_and_images_included_in_r²SCAN_eV": 0.41, "reference_sites_in_r²SCAN": [{"neighbours": "4 Al at 1.89 to 1.91 Å", "Bader_charge_e": -2.94}]}, {"line": "Al 2p", "atom": "Al4", "which": "the Al whose bonds the defect changes most, or one of several such, which is on or near a site of its own, 1.9 Å from the nearest part of the defect", "neighbours_in_r²SCAN": "2 N at 1.85 Å and 2 C at 1.94 to 1.97 Å", "Bader_charge_in_r²SCAN_e": 2.34, "against": "the line of Al in the perfect crystal", "shift_eV": {"r²SCAN": -0.56, "HSE06": -0.47, "PBEsol": -0.55}, "agreement_between_methods": "The three methods agree on the sign. They span 0.09 eV, or 17% of their mean size.", "parts_in_r²SCAN_eV": {"initial_state": -0.24, "screening": -0.32}, "alignment_and_images_included_in_r²SCAN_eV": 0.0, "reference_sites_in_r²SCAN": [{"neighbours": "4 N at 1.89 to 1.90 Å", "Bader_charge_e": 2.4}]}], "structure_in_r²SCAN": {"shape": "One C lies on a 4-fold site of N, with 4 Al at 1.94 to 2.13 Å. One C lies on a 4-fold site of N, with 4 Al at 1.93 to 2.00 Å. Those two atoms are 2.62 Å apart.", "largest_force_eV_per_Å": 0.02, "triplet_above_the_closed_shell_at_this_structure_and_k_point_eV": 0.82, "nearest_and_most_shifted_atoms": {"columns": "atom, x, y and z (Å from the defect's middle), Bader charge (e), and initial-state shift (eV; Al 2p, C 1s and N 1s) from its own site in the perfect crystal, or for one of the defect's own atoms from its reference", "rows": ["C1 0.681 0.394 -1.044 -2.33 +2.99", "C2 -0.681 -0.394 1.045 -2.33 +2.91", "Al3 0.862 0.497 1.783 +2.38 -0.33", "Al4 -0.997 -0.574 -0.893 +2.34 -0.24", "Al5 2.348 -0.514 -0.625 +2.37 -0.37", "Al6 0.732 2.295 -0.628 +2.37 -0.36", "Al7 -2.340 0.506 1.708 +2.37 -0.03", "Al8 -0.738 -2.283 1.709 +2.37 -0.02", "Al9 0.686 0.400 -3.170 +2.37 +0.54", "N10 0.791 2.318 1.259 -2.40 -0.27", "N11 2.406 -0.472 1.262 -2.40 -0.26", "N12 -0.844 -2.358 -1.364 -2.40 -0.08", "N13 -2.465 0.448 -1.369 -2.40 -0.08", "N14 0.790 0.452 3.689 -2.40 -0.11", "N15 -0.819 3.154 -1.287 -2.40 -0.10", "N16 2.324 -2.289 -1.285 -2.40 -0.08", "N17 0.744 2.200 -3.750 -2.38 +0.24"]}, "references": {"C_N(-1)": "One C lies on a 4-fold site of N, with 4 Al at 1.89 to 1.91 Å."}, "primitive_cell_Å": ["3.1071 0.0000 0.0000", "-1.5536 2.6908 0.0000", "0.0000 0.0000 4.9789"], "supercell_matrix": [[-4, 0, 0], [1, -2, 2], [2, 5, 0]], "nearest_image_Å": 12.4}, "run_times": ["r²SCAN relaxation in VASP, with core levels and a triplet's single point, 2 runs (160 atoms): 406 to 823 s each on 16 vCPUs (AMD EPYC).", "r²SCAN relaxation of the perfect cell in VASP, with core levels (160 atoms): 205 s on 16 vCPUs (AMD EPYC).", "r²SCAN single point in VASP, and its Bader charges in critic2, 3 runs (160 atoms): 245 to 431 s each on 16 vCPUs (AMD EPYC, Intel Xeon).", "r²SCAN single points without a core hole and with each, in VASP, from a semilocal warm-up, 4 runs (160 atoms): 252 to 654 s each on 16 vCPUs (AMD EPYC).", "HSE06 single point without a core hole, in VASP, from a semilocal warm-up, 3 runs (160 atoms): 571 to 636 s each on 16 vCPUs (AMD EPYC, Intel Xeon).", "HSE06 single point with a core hole, in VASP, from a semilocal warm-up, 6 runs (160 atoms): 383 to 736 s each on 16 vCPUs (AMD EPYC, Intel Xeon).", "PBEsol single points without a core hole and with each, in VASP, from a semilocal warm-up, 4 runs (160 atoms): 89 to 410 s each on 16 vCPUs (AMD EPYC, Intel Xeon).", "PBEsol single point without a core hole, in VASP, from a semilocal warm-up (160 atoms): 59 s on 16 vCPUs (Intel Xeon)."]}